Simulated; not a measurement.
{"formula": "Ba4Tb2Cd3S10", "space_group": "Cmc2_1", "property": "effective masses", "method": {"name": "r²SCAN+rVV10 without spin–orbit coupling or phonons, as the bare bands' conductivity masses, averaged over each edge's carriers at 300 K", "program": "Our DFT code and BoltzTraP2 26.3.1", "known_error": "We have no test with 4f electrons in the core, and in our tests against HSE06 with spin–orbit coupling, r²SCAN's mean masses were 8% off for the electrons of 12 semiconductors and 13% off for the holes of nine, which were mostly too light."}, "notes": ["A carrier's mass is the harmonic mean over directions.", "The distance to the next band is the least at one k-point, among the states within 0.1 eV of the edge.", "Real 4f levels, which are left out, can lie within the gap, and then take the place of a band edge.", "Coordinates of k are in the reciprocal axes of the conventional cell.", "The remaining notes are on the crystal's structure and ground state.", "Tb is calculated as trivalent, with its 4f electrons held in the core, so their moment and levels are left out. Its PAW file is pslibrary's, regenerated with an added f projector that was set by agreement with VASP.", "The gap in r²SCAN+rVV10 is usually too narrow, but the 4f levels that are left out, above all Pr's and Tb's, can really lie inside a wide gap, and make the real one narrower still."], "values": {"electron_mass_mₑ": 0.52, "electron_masses_by_direction_mₑ": {"along a": 0.31, "along c": 0.57, "along b": 1.2}, "electron_density_of_states_mass_mₑ": 0.57, "effective_density_of_conduction_states_at_300_K_per_cm3": 1.1e+19, "conduction_bottom_at": "zone-boundary point k = (0, 1, 0)", "distance_to_the_next_conduction_band_eV": 0.0, "hole_mass_mₑ": 1.5, "hole_masses_by_direction_mₑ": {"along b": 0.66, "along a": 2.1, "along c": 24}, "hole_density_of_states_mass_mₑ": 2.3, "effective_density_of_valence_states_at_300_K_per_cm3": 8.6e+19, "valence_top_at": "Γ", "distance_to_the_next_valence_band_eV": 0.0}, "structure": {"cell": {"a": 4.154, "b": 17.915, "c": 26.622}, "sites": [["Ba", "4a", 0, 0.0754, 0], ["Ba", "4a", 0, 0.0969, 0.1824], ["Ba", "4a", 0, 0.3371, 0.9542], ["Ba", "4a", 0, 0.3401, 0.2349], ["Tb", "4a", 0, 0.0041, 0.3434], ["Tb", "4a", 0, 0.42, 0.0975], ["Cd", "4a", 0, 0.2814, 0.575], ["Cd", "4a", 0, 0.3372, 0.8053], ["Cd", "4a", 0, 0.3437, 0.3876], ["S", "4a", 0, 0.0758, 0.6651], ["S", "4a", 0, 0.0915, 0.5279], ["S", "4a", 0, 0.1514, 0.8332], ["S", "4a", 0, 0.1571, 0.3619], ["S", "4a", 0, 0.2674, 0.1116], ["S", "4a", 0, 0.2865, 0.7209], ["S", "4a", 0, 0.2926, 0.4754], ["S", "4a", 0, 0.4268, 0.5905], ["S", "4a", 0, 0.4823, 0.7763], ["S", "4a", 0, 0.4892, 0.4143]], "relaxed_in": "r²SCAN+rVV10", "starting_structure": "a calculated one from the Materials Project"}, "ground_state": {"method": "r²SCAN+rVV10", "program": "our DFT code", "energy_above_hull_meV_per_atom": 8, "magnetic_order_without_4f_moments": "none"}, "run_times": {"this_property": ["Our DFT code, r²SCAN+rVV10 single point with band energies, 6 runs (38 atoms, 20 k-points): from 34 s (bands at 23 k-points) to 4.0 min (bands at 320 k-points) on 16 vCPUs (AMD EPYC), summing to 13 min.", "BoltzTraP2, band interpolation and Boltzmann transport (38 atoms, 12 bands, 224 irreducible k-points): 14 s on 4 vCPUs (AMD EPYC).", "Together these used 3.4 vCPU-hours."]}}